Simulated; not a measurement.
{"formula": "SrNi2F8", "space_group": "C2", "property": "refractive index and optical absorption", "method": {"name": "r²SCAN+U by independent particles, moved to HSE06's gap, without excitons, local fields, phonons or spin–orbit coupling", "program": "dft", "known_error": "We have no test on magnets, and in our tests on 54 other crystals with direct gaps over 1.2 eV, it missed the refractive index measured below the gap by 3% on average."}, "notes": ["The onsets share the error of HSE06's gap. In our tests on 44 magnetic insulators of 3d metals, HSE06 missed the measured gap, mostly an edge of absorption, by 0.7 eV on average, and was usually too wide.", "The remaining notes are on the crystal's structure and ground state.", "In our tests on five chlorides and bromides, the gap in r²SCAN with a U was up to 1.5 eV too narrow. We have tested no fluoride, whose gap may be several eV too narrow.", "r²SCAN+U can choose the wrong magnetic order, or give one to a crystal that really has none."], "caution": "Some of these results are doubtful; see the notes after them.", "structure": {"cell": {"a": 11.849, "b": 4.778, "c": 5.237, "beta": 108.34}, "sites": [["Sr", "2a", 0, 0, 0], ["Ni", "4c", 0.2487, 0.0793, 0.7465], ["F", "4c", 0.1036, 0.4534, 0.1966], ["F", "4c", 0.1036, 0.2079, 0.699], ["F", "4c", 0.1931, 0.7608, 0.9262], ["F", "4c", 0.1936, 0.9133, 0.4111]], "relaxed_in": "r²SCAN+U (U = 2.4 eV on Ni)", "starting_structure": "a calculated one from the Open Quantum Materials Database"}, "values": {"refractive_index_at_long_wavelengths": 1.69, "electronic_permittivity": 2.86, "refractive_index_at_589_nm": 1.76, "refractive_index_at_589_nm_by_polarisation": {"along b": 1.68, "at 12° from c": 1.76, "at 30° from a": 1.84}, "birefringence_at_long_wavelengths": 0.148, "birefringence_at_589_nm": 0.154, "abbe_number": 11, "onset_of_direct_absorption_at_1_per_μm_eV": 2.94, "onset_above_band_gap_eV": 0.08, "onset_of_direct_absorption_at_10_per_μm_eV": 3.55, "direct_absorption_at_589_nm_per_μm": 0, "efficiency_of_an_ideal_solar_cell_0.5_μm_thick_by_direct_absorption_percent": 5.1}, "ground_state": {"method": "r²SCAN+U", "program": "dft", "energy_above_hull_meV_per_atom": 38, "magnetic_order": "ferromagnetic", "kind_of_order_is_decided_in_this_method": false}, "notes_on_the_results": {"notes": ["Every transition is moved up by 1.66 eV, which makes the least direct gap 2.93 eV, as in HSE06. The band gap in HSE06 is 2.86 eV, and without phonons nothing is absorbed between the two.", "The transition across r²SCAN+U's least direct gap, at Γ, is forbidden or nearly so: its Kane energy 2|p|²/m is under 0.01 eV. No transition at that point up to 3.0 eV higher has a mean Kane energy of 1 eV.", "The polarisations' onsets lie close together: their spread, from where one reaches 1 per μm to where all do, is 0.03 eV.", "Up to 10 eV, the mean ε₂, smoothed by 0.1 eV, has peaks of 1.3 at 3.9 eV, 2.3 at 6.1 eV and 1.7 at 7.7 eV.", "Sunlight (AM1.5G) offers 2.7 mA/cm² above the band gap of 2.86 eV, of which a film 500 nm thick on a mirror, with no reflection at its front, absorbs 2.2 by direct transitions. With only the radiative loss of a perfect absorber with that gap, a film's efficiency would be 5.1%. That is as uncertain as the absorption near the edge.", "The shift exceeds the gap that it corrects, so the strength of the absorption near the edge is uncertain. Where that absorption is strong, the index is uncertain too, even at long wavelengths. In a magnet one shift for all transitions is crude, and those within an ion's own shell, which colour many such crystals, are missing.", "The remaining notes are on the crystal's structure and ground state.", "The magnetic order is undecided, since the lowest states are too close to rank with confidence.", "The gap depends on the order: in r²SCAN+U and on the same k-points, another state, with opposed spins and no net moment, has a gap that is 0.15 eV wider."]}, "run_times": {"this_property": ["HSE06 single point with band energies (11 atoms, 48 k-points, bands at 3 k-points, spin-polarised): 50 s on 16 vCPUs (AMD EPYC).", "r²SCAN+U single point with independent-particle optics (11 atoms, 384 k-points, 99 bands, k·p interpolation between the k-points, spin-polarised): 76 s on 16 vCPUs (AMD EPYC).", "r²SCAN+U single point with independent-particle optics (11 atoms, 384 k-points, 1 k-point for the optics, 30 empty bands, spin-polarised): 83 s on 16 vCPUs (AMD EPYC).", "Together these used 56 vCPU-minutes."]}}